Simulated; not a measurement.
{"formula": "BiF5", "space_group": "I4/m", "property": "point defect", "of": {"defect": "Zr on Bi's site"}, "method": {"name": "HSE06 supercell at one k-point, with the atoms held where r²SCAN+rVV10 left them after a search in PBEsol, and corrected for its size", "program": "VASP 6.6.1, with our DFT code for the band gap and the permittivities, and pydefect 0.10.1 for the correction", "known_error": "Only two deep acceptors' levels were checked, which were 0.06 and 0.13 eV deeper than measured."}, "notes": ["Charges from +1 to −1 were calculated, in a supercell of 60 atoms whose images lie 9.9 Å apart. There, at one mean-value k-point, away from Γ, VASP relaxed ten defect structures with PBEsol, and then, with r²SCAN+rVV10, the best at each charge that the defect held. A relaxation stops, often at its first step in the second functional, once it is predicted to gain under 4 meV more in the first or 8 meV in the second, and that gain is counted. One that runs out of steps may have up to 50 meV left. The size correction (after Kumagai and Oba) uses a static permittivity of 4.3 to 12.9 by axis.", "VASP then ran HSE06 on three of the defect's structures and on the perfect cell, with the atoms held. Those are the states that were stable in r²SCAN or might become so, with any other spin that lay lowest in PBEsol but that neither of the two could hold, and the hybrid hasn't tested any other charge. The valence-band top is the perfect cell's highest level, moved by r²SCAN's step from its k-point to the true top, and the gap of 4.1 eV is HSE06's by our DFT code. These values leave out spin–orbit coupling, which widens the ground state's gap by 0.04 eV.", "Where Zr has a partly filled d or f shell, its levels are less sure, since its structures and spins come from semilocal functionals, and a hybrid too can misplace such a shell.", "This Zr has no valence electron left to give once the defect's charge is −1, so at +1 the further holes are on the host's atoms. Only the nearest neighbours are listed, so longer bonds may be left out.", "The remaining notes are on the crystal's structure and ground state.", "The gap of a halide in r²SCAN+rVV10 is typically 25 to 35% too narrow, by our tests."], "caution": "Some of these results are doubtful; see the notes after them.", "structure": {"cell": {"a": 6.29, "c": 4.26}, "sites": [["Bi", "2a", 0, 0, 0], ["F", "2b", 0, 0, 0.5], ["F", "8h", 0.1019, 0.2955, 0]], "relaxed_in": "r²SCAN+rVV10", "starting_structure": "a measured one from the Crystallography Open Database"}, "values": {"host_band_gap_eV": 4.11, "stable_charges": [1, 0, -1], "transition_levels": [{"charges": "+1/0", "above_valence_band_eV": 1.28, "below_conduction_band_eV": 2.83}, {"charges": "0/-1", "above_valence_band_eV": 2.74, "below_conduction_band_eV": 1.37}]}, "ground_state": {"method": "r²SCAN+rVV10", "program": "our DFT code", "energy_above_hull_meV_per_atom": 0, "magnetic_order": "none"}, "notes_on_the_results": {"notes": ["As the Fermi level rises through the gap, the defect's charge goes from +1 to 0, then −1. (+1/0) lies 1.28 eV above the valence-band top and 2.83 eV below the conduction-band bottom. (0/−1) lies 2.74 eV above the valence-band top and 1.37 eV below the conduction-band bottom.", "Counting from the valence-band top, the study from r²SCAN+rVV10's energies, in the same gap, has (+1/0) at 1.20 eV; (0/−1) at 2.79 eV.", "At a charge of −1, it has 6 F at 1.98 to 2.14 Å, where Bi had 6 F at 1.97 to 2.13 Å. At a charge of 0, with one unpaired electron and 97% of the atoms' spin on two F, it has 6 F at 1.90 to 2.12 Å, where Bi had 6 F at 1.97 to 2.13 Å, and lies 0.4 Å off the site. At a charge of +1, it has 5 F at 1.89 to 2.27 Å, where Bi had 6 F at 1.97 to 2.13 Å (of which 2 F are now 2.56 to 2.62 Å away), and lies 1.0 Å off the site, and 4 F atoms have moved 0.6 to 0.7 Å off their sites, and two F have formed a bond of 1.44 Å.", "At a charge of +1, HSE06 leaves a force of 1.3 eV/Å, net of any in the perfect cell, on an atom, so that state might gain up to some tenths of an eV by relaxing.", "In the study in r²SCAN, the last hole at a charge of +1 is bound hardly more deeply, if at all, than one that traps itself in the perfect crystal, which gains 1.24 eV with its self-interaction avoided. So it may belong or pass to the host, and that charge may not be stable. In such a compound of Bi, HSE06's gap may be too wide as well as too narrow, and the levels' depths err with it.", "The remaining notes are on the crystal's structure and ground state.", "Its volume ends 8% smaller than in the measured structure from which it began. The calculation leaves out thermal and zero-point expansion.", "Learned potentials relaxed some other structures of this formula and put them higher, and DFT didn't calculate them, so one may still be lower."]}, "run_times": {"this_property": ["Our DFT code, r²SCAN single point, 2 runs (6 atoms): 6 s (108 k-points) and 7 s (500 k-points) on 4 vCPUs (AMD EPYC).", "Our DFT code, r²SCAN single point with band energies, 3 runs (6 atoms): from 6 s (108 k-points, bands at 16 k-points) to 7 s (7×7×7 k-mesh, bands at 4 k-points) on 4 vCPUs (AMD EPYC), summing to 20 s.", "Our DFT code, HSE06 single point with band energies (6 atoms, 6×6×6 k-mesh, bands at 1 k-point): 26 s on 16 vCPUs (AMD EPYC).", "Our DFT code, r²SCAN DFPT Γ-point phonons, permittivity and Born charges with their ground state (6 atoms, 108 k-points, further k-points of its own for the field's response): 26 s on 4 vCPUs (AMD EPYC).", "pydefect, finite-size charge corrections, 11 runs: 2 to 4 s each on 4 vCPUs (AMD EPYC), summing to 30 s.", "Its runs, timed or not, include those on the perfect crystal, and the semilocal search for the defect's structures."]}}